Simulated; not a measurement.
{"formula": "Ca3Y3N5", "space_group": "P-1", "property": "effective masses", "method": {"name": "r²SCAN without spin–orbit coupling or phonons, as the bare bands' conductivity masses, averaged over each edge's carriers at 300 K", "program": "The DFT code and BoltzTraP2 26.3.1"}, "notes": ["A carrier's mass is the harmonic mean over directions.", "The distance to the next band is the least at one k-point, among the states within 0.1 eV of the edge."], "caution": "Some of these results are doubtful; see the notes after them.", "values": {"electron_mass_mₑ": 0.36, "electron_masses_by_direction_mₑ": {"at 3° from a": 0.32, "at 28° from [1−1−1]": 0.36, "at 10° from [01−1]": 0.43}, "electron_density_of_states_mass_mₑ": 0.33, "effective_density_of_conduction_states_at_300_K_per_cm3": 4.7e+18, "conduction_bottom_at": "Γ", "distance_to_the_next_conduction_band_eV": 0.77, "hole_mass_mₑ": 1.3, "hole_masses_by_direction_mₑ": {"at 14° from [111]": 0.57, "at 24° from the normal to the bc plane": 3.8, "along [01−1]": 4.1}, "hole_density_of_states_mass_mₑ": 3.7, "effective_density_of_valence_states_at_300_K_per_cm3": 1.8e+20, "valence_top_at": "Γ", "distance_to_the_next_valence_band_eV": 0.0}, "structure": {"cell": {"a": 6.107, "b": 7.033, "c": 9.35, "alpha": 79.06, "beta": 79.04, "gamma": 72.45}, "sites": [["Ca", "2i", 0.1988, 0.4125, 0.1056], ["Ca", "2i", 0.2309, 0.2428, 0.7426], ["Ca", "2i", 0.2626, 0.0806, 0.4099], ["Y", "2i", 0.2353, 0.7874, 0.7425], ["Y", "2i", 0.2364, 0.5879, 0.4445], ["Y", "2i", 0.2411, 0.9472, 0.0734], ["N", "2i", 0.019, 0.7559, 0.9897], ["N", "2i", 0.0218, 0.5829, 0.6634], ["N", "2i", 0.0232, 0.9109, 0.3161], ["N", "2i", 0.4875, 0.7326, 0.517], ["N", "2i", 0.4941, 0.9042, 0.8485]], "relaxed_in": "r²SCAN", "starting_structure": "a calculated one from the Alexandria database"}, "ground_state": {"method": "r²SCAN", "program": "dft", "energy_above_hull_meV_per_atom": 91, "magnetic_order": "none"}, "notes_on_the_results": {"notes": ["The gap of these bands, 0.34 eV, is well under HSE06's with spin–orbit coupling, 0.75, so their edges may be other states than the real ones, or have other shapes.", "The remaining notes are on the crystal's structure and ground state.", "In r²SCAN, a gap as narrow as this crystal's is often half the real one, or less."], "on_the_method": {"known_error": "These bands' gap is far from HSE06's, which our tests don't cover, and a light band's mass can then be off by a factor of two or more."}}, "run_times": {"this_property": ["r²SCAN single point with band energies, 6 runs (22 atoms, 60 k-points): from 13 s (bands at 1 k-point) to 46 s (bands at 320 k-points) on 16 vCPUs (AMD EPYC), summing to 2.6 min.", "BoltzTraP2, band interpolation and Boltzmann transport (22 atoms, 7 bands, 602 irreducible k-points): 6 s on 4 vCPUs (Intel Xeon).", "Together these used 42 vCPU-minutes."]}}